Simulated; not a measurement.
{"property": "core-level binding energies and their shifts (XPS)", "surface": "bare α-Al₂O₃(0001)", "species": "Hacac (acetylacetone (enol)), adsorbed whole. 2 of its O are each bonded to 1 Al of the surface.", "structure_from": "r²SCAN+rVV10 in our DFT code relaxed it, after a search with a learned potential. It's the lowest structure found in which the adsorbate stays whole, but the search also met a lower product of a reaction. In that functional it lies at -2.11 eV from the clean slab and the free adsorbate.", "series": ["Core levels after adsorption of Hacac on bare oxides, changing the oxide", "Core levels after adsorption of Hacac on bare Al₂O₃, changing its form and face", "Core levels after adsorption of Hacac on α-Al₂O₃(0001), changing how the surface is ended"], "slab": "The slab was cut from the bulk crystal, with 4 Al–O₃–Al layers, of which the lowest is held. Its back is bare and relaxed. Here its cell has 56 Al, 86 O, 5 C and 8 H in all, on 1.37 nm², which makes 0.73 of the added species per nm².", "definition": "A binding energy is the energy that takes one electron out of that atom's core shell, with the other electrons relaxed and the nuclei held, as in the main line of an X-ray photoelectron spectrum (XPS). It counts from the clean face's vacuum level, with the substrate's own lines held where they are on the clean face, as spectra are aligned in practice. A measured spectrum counts from the sample's Fermi level, and so lies several eV lower, so it's the distances between the lines here, the substrate's included, that compare with one. A shift is this line less the other, so that a positive one is a higher binding energy. Its initial-state part is the change in the depth of the shell's Kohn–Sham level without a hole, and its final-state part is the rest, which is negative where the hole is better screened. Satellites, multiplets and vibrations are left out.", "method": "Plane-wave PAW DFT in VASP 6.6.1, in r²SCAN, HSE06 and PBEsol, all on that one structure, with a cutoff of 450 eV, real-space projectors, Gaussian smearing of 0.05 eV, the Γ point, and the Coulomb kernel cut off across the vacuum. The PAW files are Al_GW, O, C and H. Each energy is the difference of two self-consistent total energies, with and without the hole (ΔSCF). The hole is spherical and has no spin, and the rest of the core is frozen. The runs have no spin. The electron leaves the slab. Our own classical correction turns the thin slab, with a hole in every cell, into a thick solid with one hole. It treats the hole as a charge in a layered dielectric (after Komsa and Pasquarello, Phys. Rev. Lett. 110, 095505, 2013), whose permittivity is the slab's own answer to a field in r²SCAN. With a hole the bands' fillings are held, with few or no empty bands, so VASP's warnings of too few bands and of their order are expected. The energy is minimised until a step gains under 3 meV, or for at most 16 steps (twice, if those still gain over 30), in PBEsol from the ground state's orbitals, and then in each other functional from the last one's. That aims at the state which grows out of the ground state, though where the hole pulls an empty level down, electrons can drift into it. Charges are Bader's, from critic2, and count the hole's own. They're only a rough guide to a shift, since a hole makes its atom's basin swell, and the border between two atoms of one element moves easily. So a species' gain of Bader electrons overstates what the hole draws from the slab, most of all where its atom is bonded to the surface. A bond here is a distance within about 0.4 Å of the sum of two covalent radii.", "scale": "The calculation gives only differences, so each functional is made to match one measured line of each element, which no shift depends on: O 1s at 539.9 eV in H2O gas (as given by Ozaki et al., 2016); C 1s at 290.84 eV in CH4 gas (as given by Wang and Chong, 2025); Al 2p3/2 at 72.7 eV from the Fermi level in aluminium (as given by Preobrajenski et al., 2021), with HSE06 made to match r²SCAN on AlCl3 gas instead. ", "known_errors": "Our lab check was on OH, water and small molecules on oxides, half of them on TiO₂. r²SCAN missed 14 measured shifts between two lines of one element in one sample by 0.30 eV on average, or 11% of their mean size (HSE06 by 0.31 eV and PBEsol by 0.29 eV), and by 1.1 at most, and had the right sign in 14 of the 14 of 0.2 eV or more. It missed 4 distances between lines of unlike elements by 0.34 eV on average, or 0.16% (HSE06 by 0.26 eV and PBEsol by 0.53 eV), and by 0.5 at most. That met our own marks. The scale of Al is set in a metallic crystal, and carries over to other materials less well. On such scales r²SCAN's binding energies of gases were off from measurements by -0.1 to +0.1 eV for Sn, -1.2 to -0.3 eV for Ti, -1.1 to -0.3 eV for Cr, +0.3 to +0.4 eV for Fe and +0.2 to +0.9 eV for Co (at most 0.3%), and no other element was tested. A distance between such a line and another element's has that error too, and shifts between like compounds should be surer. On the molecules by which we chose the PAW files, r²SCAN's shifts differed on average from those of all-electron PySCF, whose whole core relaxes, by 0.03 eV for O (2%; 8 molecules; 0.05 eV in the final-state part alone), 0.05 eV for C (1%; 10 molecules; 0.03 eV in the final-state part alone) and 0.15 eV for Al (6%; 6 molecules; 0.09 eV in the final-state part alone). In tests on a few insulators and semiconductors, a line moved by 0.03 eV on average and 0.16 at most with the holes twice as far apart, at the same coverage (21 holes, in PBEsol); by 0.03 eV on average and 0.10 at most with a thicker slab (9 holes, in PBEsol); by 0.01 eV on average and 0.08 at most with a finer k-mesh (15 holes, in PBEsol); by 0.03 eV on average and 0.13 at most with a cutoff of 600 eV and exact projectors (9 holes, in r²SCAN). Between our thin slabs of one compound, the distance of the substrate's own lines from each other varies by up to about 0.4 eV (0.7 in SrTiO₃). No shift of a surface species from a free molecule was checked against measurements, and such a one also has the error of the face's vacuum level. The lines are for this coverage, and include the field of the species in the other cells. In three PBEsol tests outside metals, a quarter of the coverage moved a line by 0.14 to 0.37 eV, or 14 to 27% of the species' change to the vacuum level. A line also depends on its structure: bonds 0.02 Å shorter moved one molecule's Hf 4f by 0.22 eV.", "substrate": {"about": "Its own lines are of a hole on one atom near the clean slab's middle, which is only 3 Å under its outermost atoms, moved by their initial-state shifts to the mean of that element's atoms there.", "binding_energy_eV": {"Al 2p3/2": {"r²SCAN": 78.69, "HSE06": 78.57, "PBEsol": 78.47}, "O 1s": {"r²SCAN": 535.34, "HSE06": 535.24, "PBEsol": 535.46}}, "electronic_permittivity_in_the_slab's_middle_in_r²SCAN": 3.2, "change_of_the_vacuum_level_from_the_clean_face's_in_r²SCAN_eV": -0.82}, "lines": [{"line": "O 1s", "atom": "O1", "which_is": "O in Hacac, bonded to C, and to Al of the surface", "atoms_like_it_with_itself": 1, "bond_lengths_ang": {"C": [1.27], "surface Al": [1.92]}, "hydrogen_bonds": ["accepted from O, 1.96 Å from the H"], "height_over_the_clean_face's_outermost_heavy_atom_ang": 2.1, "doubt": "Its energy was slow to settle, probably as electrons drifted into a level that the hole pulls down. So every functional's value may include some or all of that transfer, and a measured line may be split, or lie higher. ", "binding_energy_eV": {"r²SCAN": 538.01, "HSE06": 538.05, "PBEsol": 538.01}, "shifts": [{"from": "the substrate's own line", "eV": {"r²SCAN": 2.67, "HSE06": 2.81, "PBEsol": 2.54}, "initial-state_part_in_r²SCAN_eV": 2.63, "final-state_part_in_r²SCAN_eV": 0.04}, {"from": "free Hacac's O bonded to C", "eV": {"r²SCAN": 0.79, "HSE06": 0.86, "PBEsol": 0.68}, "initial-state_part_in_r²SCAN_eV": 1.85, "final-state_part_in_r²SCAN_eV": -1.06}], "in_r²SCAN": {"bader_charge_without_and_with_the_hole_e": [-1.31, -0.78], "species'_gain_of_bader_electrons_with_the_hole": 0.23, "correction_for_the_hole's_images_already_included_eV": 2.44}}, {"line": "C 1s", "atom": "C2", "which_is": "C in Hacac, bonded to O and 2 C", "atoms_like_it_with_itself": 2, "bond_lengths_ang": {"O": [1.27], "C": [1.42, 1.48]}, "height_over_the_clean_face's_outermost_heavy_atom_ang": 2.6, "binding_energy_eV": {"r²SCAN": null, "HSE06": null, "PBEsol": null}, "in_r²SCAN": {"range_of_the_like_atoms'_initial-state_shifts_from_this_one_eV": [0.0, 0.15]}}, {"line": "O 1s", "atom": "O3", "which_is": "O in Hacac, bonded to H and C, and to Al of the surface", "atoms_like_it_with_itself": 1, "bond_lengths_ang": {"H": [1.0], "C": [1.35], "surface Al": [2.15]}, "hydrogen_bonds": ["donated to O, 1.96 Å from the H"], "height_over_the_clean_face's_outermost_heavy_atom_ang": 2.1, "binding_energy_eV": {"r²SCAN": 540.25, "HSE06": 540.27, "PBEsol": 540.16}, "shifts": [{"from": "the substrate's own line", "eV": {"r²SCAN": 4.91, "HSE06": 5.03, "PBEsol": 4.7}, "initial-state_part_in_r²SCAN_eV": 4.42, "final-state_part_in_r²SCAN_eV": 0.49}, {"from": "free Hacac's O bonded to H and C", "eV": {"r²SCAN": 1.56, "HSE06": 1.6, "PBEsol": 1.44}, "initial-state_part_in_r²SCAN_eV": 2.57, "final-state_part_in_r²SCAN_eV": -1.01}], "in_r²SCAN": {"bader_charge_without_and_with_the_hole_e": [-1.29, -0.81], "species'_gain_of_bader_electrons_with_the_hole": 0.17, "correction_for_the_hole's_images_already_included_eV": 2.47}}, {"line": "C 1s", "atom": "C4", "which_is": "C in Hacac, bonded to 3 H and C", "atoms_like_it_with_itself": 1, "bond_lengths_ang": {"H": [1.09, 1.09, 1.1], "C": [1.48]}, "height_over_the_clean_face's_outermost_heavy_atom_ang": 2.8, "binding_energy_eV": {"r²SCAN": 290.65, "HSE06": 290.74, "PBEsol": 290.59}, "shifts": [{"from": "free Hacac's C bonded to 3 H and C (the one at 290.88 eV in r²SCAN, 1.50 Å from its heavy neighbour)", "eV": {"r²SCAN": -0.23, "HSE06": -0.2, "PBEsol": -0.29}, "initial-state_part_in_r²SCAN_eV": 0.76, "final-state_part_in_r²SCAN_eV": -0.99}], "in_r²SCAN": {"bader_charge_without_and_with_the_hole_e": [0.03, -1.16], "species'_gain_of_bader_electrons_with_the_hole": 0.12, "correction_for_the_hole's_images_already_included_eV": 2.57}}, {"line": "C 1s", "atom": "C5", "which_is": "C in Hacac, bonded to 3 H and C", "atoms_like_it_with_itself": 1, "bond_lengths_ang": {"H": [1.09, 1.09, 1.1], "C": [1.47]}, "height_over_the_clean_face's_outermost_heavy_atom_ang": 2.9, "binding_energy_eV": {"r²SCAN": 291.1, "HSE06": 291.15, "PBEsol": 291.02}, "shifts": [{"from": "free Hacac's C bonded to 3 H and C (the one at 291.21 eV in r²SCAN, 1.49 Å from its heavy neighbour)", "eV": {"r²SCAN": -0.11, "HSE06": -0.09, "PBEsol": -0.18}, "initial-state_part_in_r²SCAN_eV": 0.85, "final-state_part_in_r²SCAN_eV": -0.96}], "in_r²SCAN": {"bader_charge_without_and_with_the_hole_e": [0.03, -1.14], "species'_gain_of_bader_electrons_with_the_hole": 0.12, "correction_for_the_hole's_images_already_included_eV": 2.58}}, {"line": "C 1s", "atom": "C6", "which_is": "C in Hacac, bonded to H and 2 C", "atoms_like_it_with_itself": 1, "bond_lengths_ang": {"H": [1.08], "C": [1.37, 1.42]}, "height_over_the_clean_face's_outermost_heavy_atom_ang": 3.1, "doubt": "Its energy was slow to settle, probably as electrons drifted into a level that the hole pulls down. So every functional's value may include some or all of that transfer, and a measured line may be split, or lie higher. ", "binding_energy_eV": {"r²SCAN": 290.62, "HSE06": 290.73, "PBEsol": 290.61}, "shifts": [{"from": "free Hacac's C bonded to H and 2 C", "eV": {"r²SCAN": 0.48, "HSE06": 0.57, "PBEsol": 0.37}, "initial-state_part_in_r²SCAN_eV": 1.53, "final-state_part_in_r²SCAN_eV": -1.05}], "in_r²SCAN": {"bader_charge_without_and_with_the_hole_e": [0.19, -1.24], "species'_gain_of_bader_electrons_with_the_hole": 0.21, "correction_for_the_hole's_images_already_included_eV": 2.52}}, {"line": "Al 2p3/2", "atom": "Al7", "which_is": "surface Al bonded to 3 O, and to O of the species", "atoms_like_it_with_itself": 1, "bond_lengths_ang": {"O": [1.71, 1.72, 1.73], "species O": [1.92]}, "height_over_the_clean_face's_outermost_heavy_atom_ang": 0.3, "binding_energy_eV": {"r²SCAN": 78.62, "HSE06": 78.58, "PBEsol": 78.51}, "shifts": [{"from": "the substrate's own line", "eV": {"r²SCAN": -0.07, "HSE06": 0.0, "PBEsol": 0.03}, "initial-state_part_in_r²SCAN_eV": -0.43, "final-state_part_in_r²SCAN_eV": 0.36}], "in_r²SCAN": {"bader_charge_without_and_with_the_hole_e": [2.48, 2.96], "correction_for_the_hole's_images_already_included_eV": 2.26}}, {"line": "Al 2p3/2", "atom": "Al8", "which_is": "surface Al bonded to 3 O, and to O of the species", "atoms_like_it_with_itself": 1, "bond_lengths_ang": {"O": [1.7, 1.7, 1.71], "species O": [2.15]}, "height_over_the_clean_face's_outermost_heavy_atom_ang": 0.2, "binding_energy_eV": {"r²SCAN": 79.11, "HSE06": 79.07, "PBEsol": 78.97}, "shifts": [{"from": "the substrate's own line", "eV": {"r²SCAN": 0.42, "HSE06": 0.5, "PBEsol": 0.5}, "initial-state_part_in_r²SCAN_eV": 0.04, "final-state_part_in_r²SCAN_eV": 0.38}], "in_r²SCAN": {"bader_charge_without_and_with_the_hole_e": [2.47, 2.92], "correction_for_the_hole's_images_already_included_eV": 2.23}}], "agreement_of_the_functionals": {"shifts_whose_sign_they_agree_on": 7, "shifts_whose_sign_they_disagree_on": 0, "other_shifts_within_0.1_eV_of_zero_in_one_or_more": 2, "their_mean_span": "0.17 eV, or 13% of the shifts' mean size"}, "clean_face's_top_atoms'_binding_energies_in_r²SCAN_eV": ["Al bonded to 3 O, 0.0 Å deep: 79.04", "O bonded to 3 Al, 0.1 Å deep: 535.48", "Al bonded to 6 O, 1.0 Å deep: 78.19", "Al bonded to 6 O, 1.3 Å deep: 78.65"], "structure": {"about": "In Å, with z along the outward normal. The atoms with lines are numbered, and the rest of the species and the slab's nearest atoms follow.", "cell_ang": [[12.576, 0.0, 0.0], [-6.288, 10.891, 0.0], [0.0, 0.0, 21.0]], "atoms": ["O1 0.00 0.00 0.00", "C2 0.30 1.10 0.58", "O3 -2.61 0.96 0.05", "C4 1.72 1.46 0.73", "C5 -2.95 3.14 0.89", "C6 -0.70 2.02 0.99", "Al7 0.73 -0.46 -1.72", "Al8 -3.63 1.06 -1.84", "C -2.03 2.00 0.67", "H 2.05 1.84 -0.26", "H 2.32 0.57 0.94", "H 1.89 2.23 1.47", "H -0.35 2.92 1.50", "H -3.92 2.79 1.23", "H -2.53 3.86 1.58", "H -3.09 3.62 -0.09", "H -1.91 0.33 -0.28", "O -3.93 2.70 -2.19", "O -4.94 0.03 -2.18", "O -2.10 0.47 -2.30", "O -0.48 -1.53 -2.26", "O 0.54 1.16 -2.29", "O 2.31 -1.03 -2.17", "O 3.10 1.58 -2.19", "O -3.00 5.14 -2.19", "O 1.49 3.59 -2.21", "O -1.38 3.09 -2.21", "Al -4.56 -1.49 -3.06", "Al -0.97 1.58 -3.13", "Al -5.45 3.13 -3.06", "O -5.19 1.71 -4.36", "O -3.47 -0.56 -4.38", "O -2.37 2.09 -4.39", "Al -0.08 -3.05 -3.08", "O -3.04 -1.92 -2.20", "Al 3.46 0.03 -3.04", "Al -2.78 3.64 -3.36", "O -0.71 0.16 -4.42", "O -6.57 2.04 -2.19", "Al -1.86 -1.00 -3.40", "Al 1.71 2.09 -3.37"]}, "run_times": ["the ground state of a slab in VASP, in PBEsol and then r²SCAN and then HSE06, with its answer to a field (155 atoms): 2,658 s on 16 vCPUs (Intel Xeon).", "a core hole of a slab in VASP, in PBEsol and then r²SCAN and then HSE06, 8 runs (155 atoms): 986 to 1,654 s each on 16 vCPUs (AMD EPYC, Intel Xeon)."]}